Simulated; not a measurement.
{"formula": "La3Pd4Ge4", "space_group": "Immm", "property": "orbital make-up of the electronic states", "method": {"name": "r²SCAN, with Löwdin's projections of the states", "program": "our DFT code", "known_error": "In our tests on 61 crystals, our DFT code and VASP agreed within 0.05 eV on a centre and 1 point on a share nine times in ten, but another choice of orbitals often changes a share by 10 to 60% of itself, and typically moves a centre by 0.1 eV, or by 0.3 for an early metal's d and 0.7 for a metal's p."}, "notes": ["Our DFT code projects the states on free atoms' orbitals, made orthogonal by Löwdin's method, and our own script averages over energy, so counts and shares are approximate.", "A shell's centre is the mean energy of the middle 80% of its filled states, over all its element's atoms, and its marks are the means around their 10% and 90% points. Its count includes its share of the bonds, so a formally empty shell has one too.", "Energies are from the Fermi level, and states are counted down to −12 eV, or −17 for La 5d, Ge 4s and Ge 4p. A shell may have gaps between its marks, so its centre is a mean and needn't be a level. Weight in a distant band can pull a mark far out, and the centre too.", "Densities of states are of both spins, and are converged to about 5%, except beside narrow peaks and in dips. Those at the Fermi level are averaged over about 0.1 eV, so beside a steep edge they take in its tail.", "The rest of the states lies in shells that aren't named, such as most elements' outer s, or in no orbital, as between the atoms. Most metals' empty p shells aren't projected on, so their neighbours' counts and shares take in part of that weight.", "The d shell of La is wide enough to take in part of the neighbours' states, so its weight in the filled states and at the Fermi level can be too high.", "The f shell of La is empty in the free atom, so its count is mixed in from other states, and its weight in the filled states and at the Fermi level depends much on the projection."], "structure": {"cell": {"a": 4.252, "b": 4.399, "c": 25.158}, "sites": [["La", "2a", 0, 0, 0], ["La", "4j", 0.5, 0, 0.3518], ["Pd", "4i", 0, 0, 0.2495], ["Pd", "4j", 0.5, 0, 0.0975], ["Ge", "4i", 0, 0, 0.45], ["Ge", "4j", 0.5, 0, 0.1971]], "relaxed_in": "r²SCAN", "starting_structure": "a calculated one from the Materials Project"}, "values": {"filled_shells": {"La 5d": {"electrons_per_atom": 2.0, "centre_eV": -2.36, "lower_mark_eV": -7.1, "upper_mark_eV": -0.3}, "La 4f": {"electrons_per_atom": 0.2, "centre_eV": -1.79, "lower_mark_eV": -4.8, "upper_mark_eV": -0.2}, "Pd 4d": {"electrons_per_atom": 9.2, "centre_eV": -3.44, "lower_mark_eV": -4.7, "upper_mark_eV": -2.0}, "Ge 4s": {"electrons_per_atom": 1.4, "centre_eV": -8.76, "lower_mark_eV": -9.8, "upper_mark_eV": -4.0}, "Ge 4p": {"electrons_per_atom": 2.9, "centre_eV": -2.7, "lower_mark_eV": -5.1, "upper_mark_eV": -0.5}}, "states_at_the_fermi_level_per_eV_per_atom": 0.64, "mean_states_per_eV_per_atom_in_ranges_from_the_fermi_level": {"−1.5 to 0 eV": 0.6, "−0.3 to 0 eV": 0.64, "0 to 0.3 eV": 0.6, "0 to 1.5 eV": 0.48}, "shares_at_the_fermi_level_percent": {"La 5d": 37, "Ge 4p": 33, "Pd 4d": 17, "La 4f": 4, "Ge 4s": 1, "the rest": 8}, "states_at_the_fermi_level_per_eV_per_atom_of_its_element": {"La 5d": 0.86, "La 4f": 0.091, "Pd 4d": 0.3, "Ge 4s": 0.024, "Ge 4p": 0.58}}, "ground_state": {"method": "r²SCAN", "program": "our DFT code", "energy_above_hull_meV_per_atom": 0, "magnetic_order": "none"}, "notes_on_the_results": {"notes": ["Within 1.5 eV of the Fermi level the density of states, per eV and atom and averaged over about 0.1 eV, is highest (0.75) at −0.80 eV. Within 1.5 eV of the Fermi level it is lowest (0.34) at +1.15 eV."]}, "run_times": {"this_property": ["Our DFT code, r²SCAN single point with density of states (11 atoms, 9×9×9 k-mesh, 16×16×16 k-mesh for the density of states): 77 s on 16 vCPUs (AMD EPYC)."]}}